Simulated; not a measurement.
{"series": "SiCl2CH2CHCH2* → CH2CHCH2* + SiCl2*, on the clean faces of conductors", "what_changes": "the face", "about": "These values are gathered from the members' own records, and the series may have further members that aren't given here. A pair of members is compared in the methods that have both. The methods disagree on it if two put it in opposite orders, each by more than any stated margin, and it's otherwise too close to tell if one is within that margin. Signs are counted likewise. A percentage is null where the mean size is within the margin. Agreement between methods doesn't show that they're right.", "quantities": [{"quantity": "the reaction's energy, in eV", "methods_and_checks": ["Plane-wave PAW DFT. rev-vdW-DF2 made the structures and vibrations, from starts that learned potentials proposed, and r²SCAN+rVV10, optB88-vdW and RPBE are single points on those structures. optB88-vdW is close kin to rev-vdW-DF2, so their agreement shows little, and RPBE has no dispersion, so it binds large fragments too weakly. A star marks what is adsorbed. Each fragment is alone in its cell on a clean face, where a film that grows is crowded and rough. Energies are electronic, with no zero-point energy unless they say so. Against 9 binding energies of H, O and small molecules on Ru, Rh and Ir, derived from measurements, the mean absolute error was 0.33 eV (29% of the mean size) in rev-vdW-DF2, 0.49 (43%) in r²SCAN+rVV10, 0.33 (29%) in optB88-vdW and 0.29 (25%) in RPBE. In rev-vdW-DF2, all of them were too strong. RPBE's error is mostly that of NH₃ and two alkanes, which it binds too weakly or not at all. In rev-vdW-DF2, 7 differences between them of over 0.2 eV (0.61 on average) were 25% off, and 100% had the right sign. So rev-vdW-DF2 missed our pass mark (0.2 eV and 25%, with differences under 50% off and 85% right in sign). Trends between faces are barely tested. No measured case had a halogen, a precursor or a large ligand, or was on Mo or a compound."], "members": [{"member": "CoSi(100)", "rev-vdW-DF2": 0.32, "r²SCAN+rVV10": 0.23, "optB88-vdW": 0.46, "RPBE": 0.46}, {"member": "CoSi₂(110)", "rev-vdW-DF2": 0.62, "r²SCAN+rVV10": 0.52, "optB88-vdW": 0.71, "RPBE": 0.47}, {"member": "CoSi₂(111)", "rev-vdW-DF2": 0.23, "r²SCAN+rVV10": 0.16, "optB88-vdW": 0.23, "RPBE": 0.09}, {"member": "IrSi(011)", "rev-vdW-DF2": -0.3, "r²SCAN+rVV10": -0.41, "optB88-vdW": -0.22, "RPBE": -0.3}, {"member": "MnP-type RhSi(011)", "rev-vdW-DF2": -0.11, "r²SCAN+rVV10": -0.09, "optB88-vdW": -0.18, "RPBE": -0.4}, {"member": "NiSi(010)", "rev-vdW-DF2": 0.14, "r²SCAN+rVV10": 0.05, "optB88-vdW": 0.21, "RPBE": 0.07}, {"member": "NiSi(111)", "rev-vdW-DF2": -0.42, "r²SCAN+rVV10": -0.52, "optB88-vdW": -0.42, "RPBE": -0.52}, {"member": "NiSi₂(111)", "rev-vdW-DF2": 0.53, "r²SCAN+rVV10": 0.67, "optB88-vdW": 0.55, "RPBE": 0.42}, {"member": "PtSi(011)", "rev-vdW-DF2": 0.25, "r²SCAN+rVV10": 0.31, "optB88-vdW": 0.28, "RPBE": 0.17}, {"member": "δ-Ni₂Si(100)", "rev-vdW-DF2": 0.3, "r²SCAN+rVV10": 0.3, "optB88-vdW": 0.4, "RPBE": 0.29}], "agreement": {"margin": 0.05, "all methods but RPBE": {"on_each_member's_sign": {"agree": 9, "disagree": 0, "too_close_to_tell": 1}, "on_each_pair's_order": {"agree": 38, "disagree": 3, "too_close_to_tell": 4}}, "all methods": {"on_each_member's_sign": {"agree": 9, "disagree": 0, "too_close_to_tell": 1}, "on_each_pair's_order": {"agree": 36, "disagree": 4, "too_close_to_tell": 5}}, "r²SCAN+rVV10 against rev-vdW-DF2": {"on_each_member's_sign": {"agree": 9, "disagree": 0, "too_close_to_tell": 1}, "on_each_pair's_order": {"agree": 40, "disagree": 2, "too_close_to_tell": 3}, "mean_difference": -0.034, "mean_absolute_difference_as_percent_of_the_mean_size": 24.2, "mean_absolute_difference_in_changes_between_members_as_percent_of_their_mean_size": 23.9}, "optB88-vdW against rev-vdW-DF2": {"on_each_member's_sign": {"agree": 10, "disagree": 0}, "on_each_pair's_order": {"agree": 40, "disagree": 0, "too_close_to_tell": 5}, "mean_difference": 0.046, "mean_absolute_difference_as_percent_of_the_mean_size": 18.6, "mean_absolute_difference_in_changes_between_members_as_percent_of_their_mean_size": 18.3}, "RPBE against rev-vdW-DF2": {"on_each_member's_sign": {"agree": 10, "disagree": 0}, "on_each_pair's_order": {"agree": 37, "disagree": 1, "too_close_to_tell": 7}, "mean_difference": -0.081, "mean_absolute_difference_as_percent_of_the_mean_size": 33.9, "mean_absolute_difference_in_changes_between_members_as_percent_of_their_mean_size": 32.0}}}, {"quantity": "the barrier, as the rise from the reactants to the highest of them, the top and the products, in eV", "methods_and_checks": ["Plane-wave PAW DFT. rev-vdW-DF2 made the structures and vibrations, from starts that learned potentials proposed, and r²SCAN+rVV10, optB88-vdW and RPBE are single points on those structures. optB88-vdW is close kin to rev-vdW-DF2, so their agreement shows little, and RPBE has no dispersion, so it binds large fragments too weakly. A star marks what is adsorbed. Each fragment is alone in its cell on a clean face, where a film that grows is crowded and rough. Energies are electronic, with no zero-point energy unless they say so. Against 15 barriers of small molecules on Ru, Rh, Ir and NiAl, derived from measurements (three are those of functionals that match molecular beams, one of them RPBE), the mean absolute error was 0.41 eV (46% of the mean size) in rev-vdW-DF2, 0.50 (55%) in r²SCAN+rVV10, 0.35 (39%) in optB88-vdW and 0.16 (18%) in RPBE. On average rev-vdW-DF2 put the 7 from the gas 0.56 eV (77%) too low, the 5 splittings on the surface 0.29 eV (31%) too low and the 3 recombinations 0.28 eV (22%) too high. In rev-vdW-DF2, 29 differences between them of over 0.2 eV (0.87 on average) were 58% off, and 86% had the right sign. So rev-vdW-DF2 missed our pass mark (0.2 eV and 25%, with differences under 50% off and 85% right in sign). RPBE met it. Trends between faces are barely tested. No measured case had a halogen, a precursor or a large ligand, or was on Mo or a silicide."], "members": [{"member": "CoSi(100)", "rev-vdW-DF2": 0.77, "r²SCAN+rVV10": 0.81, "optB88-vdW": 0.88, "RPBE": 0.91}, {"member": "CoSi₂(110)", "rev-vdW-DF2": 1.14, "r²SCAN+rVV10": 1.13, "optB88-vdW": 1.2, "RPBE": 1.11}, {"member": "CoSi₂(111)", "rev-vdW-DF2": 0.61, "r²SCAN+rVV10": 0.78, "optB88-vdW": 0.44, "RPBE": 0.42}, {"member": "IrSi(011)", "rev-vdW-DF2": 0.75, "r²SCAN+rVV10": 0.86, "optB88-vdW": 0.71, "RPBE": 0.78}, {"member": "MnP-type RhSi(011)", "rev-vdW-DF2": 0.35, "r²SCAN+rVV10": 0.46, "optB88-vdW": 0.26, "RPBE": 0.16}, {"member": "NiSi(010)", "note": "On a rigid slab the saddle has no imaginary mode, so its lowest one is left out of the rates.", "rev-vdW-DF2": 1.08, "r²SCAN+rVV10": 1.25, "optB88-vdW": 1.19, "RPBE": 1.2}, {"member": "NiSi(111)", "note": "On a rigid slab the saddle has no imaginary mode, so its lowest one is left out of the rates.", "rev-vdW-DF2": 1.41, "r²SCAN+rVV10": 1.38, "optB88-vdW": 1.47, "RPBE": 1.44}, {"member": "NiSi₂(111)", "rev-vdW-DF2": 1.18, "r²SCAN+rVV10": 1.33, "optB88-vdW": 1.25, "RPBE": 1.24}, {"member": "PtSi(011)", "rev-vdW-DF2": 1.25, "r²SCAN+rVV10": 1.33, "optB88-vdW": 1.17, "RPBE": 0.95}, {"member": "δ-Ni₂Si(100)", "rev-vdW-DF2": 0.93, "r²SCAN+rVV10": 1.04, "optB88-vdW": 0.97, "RPBE": 1.02}], "agreement": {"margin": 0.05, "all methods but RPBE": {"on_each_member's_sign": {"agree": 10, "disagree": 0}, "on_each_pair's_order": {"agree": 36, "disagree": 2, "too_close_to_tell": 7}}, "all methods": {"on_each_member's_sign": {"agree": 10, "disagree": 0}, "on_each_pair's_order": {"agree": 33, "disagree": 5, "too_close_to_tell": 7}}, "r²SCAN+rVV10 against rev-vdW-DF2": {"on_each_member's_sign": {"agree": 10, "disagree": 0}, "on_each_pair's_order": {"agree": 38, "disagree": 1, "too_close_to_tell": 6}, "mean_difference": 0.09, "mean_absolute_difference_as_percent_of_the_mean_size": 10.3, "mean_absolute_difference_in_changes_between_members_as_percent_of_their_mean_size": 21.2}, "optB88-vdW against rev-vdW-DF2": {"on_each_member's_sign": {"agree": 10, "disagree": 0}, "on_each_pair's_order": {"agree": 39, "disagree": 1, "too_close_to_tell": 5}, "mean_difference": 0.007, "mean_absolute_difference_as_percent_of_the_mean_size": 8.8, "mean_absolute_difference_in_changes_between_members_as_percent_of_their_mean_size": 28.6}, "RPBE against rev-vdW-DF2": {"on_each_member's_sign": {"agree": 10, "disagree": 0}, "on_each_pair's_order": {"agree": 36, "disagree": 5, "too_close_to_tell": 4}, "mean_difference": -0.024, "mean_absolute_difference_as_percent_of_the_mean_size": 12.5, "mean_absolute_difference_in_changes_between_members_as_percent_of_their_mean_size": 44.8}}}]}